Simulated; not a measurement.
{"formula": "NaNi(NO3)2", "space_group": "R-3", "property": "relaxed structure and formation energy", "method": {"name": "r²SCAN+U (U = 2.4 eV on Ni)", "program": "dft", "known_error": "On oxides and halides with a U in our tests, it missed measured formation enthalpies by 0.03 eV per atom and volumes by 1% on average. Its competing phases and elements may have used any of our builds. Put on one zero, their energies agreed within 0.13 meV per atom in nine of ten, but about one magnetic run in fifty ended in another state."}, "notes": ["A learned potential took the relaxation's first steps, and DFT finished it. No distortion of lower symmetry was looked for, except any that an order of spins or orbitals brings, so the crystal may be unstable against one.", "The hull is built from a list of measured and predicted phases of these elements, in the same method. Most of those were relaxed by a learned potential and then loosely by DFT, which in a few left the potential's cell as it was.", "The energies of the metals with a U, and of O₂, F₂ and Cl₂, each have a shift that is fitted to measured formation enthalpies.", "The formation energy is relative to bcc Na, Ni's fitted energy, N₂ molecules and O₂'s fitted energy.", "Our list of phases has no other structure of this formula, so none was compared.", "r²SCAN+U can choose the wrong magnetic order, or give one to a crystal that really has none."], "caution": "Some of these results are doubtful; see the notes after them.", "values": {"formation_energy_eV_per_atom": -0.745, "energy_above_hull_meV_per_atom": 163, "band_gap_eV": 0.0, "states_at_fermi_level_per_eV_per_atom": 0.28, "unenhanced_sommerfeld_coefficient_mJ_per_K2_per_mol_of_atoms": 0.67, "density_g_per_cm3": 3.24, "volume_Å3_per_atom": 10.53, "magnetic_order": "ferromagnetic", "kind_of_order_is_decided_in_this_method": true, "net_moment_μB_per_formula_unit": 1.0, "dimensions_of_bonding": 3, "is_polar": false, "nearest_neighbours_Å": {"N–O": 1.28, "Ni–O": 2.07, "Na–O": 2.37}, "neighbours": {"Na": "6 O at 2.37 Å [NaO₆ octahedron, angles 85 to 95°]", "Ni": "6 O at 2.07 Å [NiO₆ octahedron]", "N": "3 O at 1.28 Å", "O": "1 N at 1.28 Å, 1 Ni at 2.07 Å (N–O–Ni 123°) and 1 Na at 2.37 Å"}, "shortest_distances_of_other_pairs_Å": {"Na–Ni": 3.85}, "lowest_mixture_of_other_formulas": [{"formula": "NaNO3", "space_group": "R-3c", "share_of_atoms": 0.5, "formation_energy_eV_per_atom": -1.09, "structure_is_from": "the Materials Project"}, {"formula": "Ni(NO3)2", "space_group": "Pa-3", "share_of_atoms": 0.36, "formation_energy_eV_per_atom": -0.596, "structure_is_from": "the Materials Project"}, {"formula": "NiO", "space_group": "Fm-3m", "share_of_atoms": 0.12, "formation_energy_eV_per_atom": -1.234, "structure_is_from": "the Materials Project"}, {"formula": "N2", "share_of_atoms": 0.02}], "energy_above_that_mixture_meV_per_atom": 163}, "structure": {"cell": {"a": 4.728, "c": 16.311}, "sites": [["Na", "3a", 0, 0, 0], ["Ni", "3b", 0, 0, 0.5], ["N", "6c", 0, 0, 0.2378], ["O", "18f", 0.0314, 0.2843, 0.2427]], "relaxed_in": "r²SCAN+U (U = 2.4 eV on Ni)", "before_relaxation": {"source": "a calculated one from the Alexandria database", "space_group": "R-3", "cell": {"a": 4.795, "c": 16.634}, "sites": [["Na", "3a", 0, 0, 0], ["Ni", "3b", 0, 0, 0.5], ["N", "6c", 0, 0, 0.2382], ["O", "18f", 0.0339, 0.2846, 0.2425]]}}, "notes_on_the_results": {"notes": ["The states at the Fermi level are averaged over about 0.1 eV. Its bands overlap so little that this average may be what gives it most of them, so they and the Sommerfeld coefficient are only rough.", "Through its 6 O, Na shares corners with 6 Ni and 6 N. Through its 6 O, Ni shares corners with 6 Na and 6 N. Through its 3 O, N shares corners with 3 Na and 3 Ni.", "Occupations of the d shells' natural orbitals, out of 1 for each spin, with U = 2.4 eV on Ni: Ni, majority 1.00 × 2, 0.99 × 3 and minority 0.99 × 3, 0.18 × 2.", "The electrons with a U may settle in several states, and this is the lowest that a search found in this cell.", "It has no gap, as the valence and conduction bands overlap, by at least 0.04 eV.", "The crystal comes out as a metal with its U, which suits insulators: a U favours moments, and an order of charges or orbitals that would open a gap can be missed."]}, "run_times": {"relaxation_and_ground_state": ["The learned potential PET-OMat, first guess at the structure, which DFT may not use (10 atoms): 7 s on 4 vCPUs (AMD EPYC).", "r²SCAN+U single point, 9 runs (10 atoms): from 8 s (4×4×4 k-mesh, spin-polarised, light settings) to 18 s (392 k-points, spin-polarised, light settings) on 4 vCPUs (Intel Xeon), summing to 1.9 min.", "r²SCAN+U single point, 7 runs (spin-polarised): from 7 s (20 atoms, 144 k-points, light settings) to 19 s (10 atoms, 972 k-points) on 16 vCPUs (Intel Xeon), summing to 93 s.", "r²SCAN+U search for the lowest filling of the orbitals, 2 runs (10 atoms, 25 k-points, spin-polarised, light settings): 9 to 28 s each on 4 vCPUs (Intel Xeon).", "r²SCAN+U relaxation, 3 runs (10 atoms, spin-polarised): from 24 s (432 k-points, 8 steps) to 51 s (936 k-points, 2 steps) on 16 vCPUs (Intel Xeon), summing to 1.9 min.", "r²SCAN+U single point with band energies, 6 runs (10 atoms, 972 k-points, spin-polarised): from 14 s (bands at 74 k-points) to 54 s (bands at 728 k-points) on 16 vCPUs (Intel Xeon), summing to 2.8 min.", "Together these used 1.8 vCPU-hours."]}}